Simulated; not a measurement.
{"formula": "Na2Cr2TiS6", "space_group": "C2/m", "property": "lattice thermal conductivity", "of": {"temperature_K": 600}, "method": {"name": "the phonons' Boltzmann equation with three-phonon, four-phonon and isotope scattering but none by spins, and wave-like tunnelling between branches, on forces from r²SCAN", "program": "The DFT code, phono3py 4.13 and FourPhonon 1.3, with our own scripts for the force constants", "known_error": "In our test of r²SCAN near 300 K on 7 crystals with such strongly damped phonons, it was typically a factor of 1.4 from the measured value, and mostly too low. None of those was a metal or a magnet, or held hydrogen."}, "notes": ["The crystal is taken as perfectly ordered, and any mixing of its elements on one kind of site, as in a solid solution, would usually lower the conductivity, and greatly if their masses differ widely.", "The conductivity is a mean over directions, for the perfect lattice as it is at 0 K, whether or not that survives to this temperature.", "The force constants were fitted to the forces in 64 randomly displaced supercells, with Born charges found by perturbation theory with PBEsol+U, on the crystal as relaxed in that, with a U of 2.8 eV on Cr.", "The forces are those of the antiferromagnetic state that was calculated, at 0 K. Heat that the spins carry is left out, and so is their scattering of phonons. That scattering would lower the lattice's part, above all where the spins are disordered. In our test at 300 K, MnF₂, MnO and MnTe, and NiO and Fe₂O₃ with a U, came out at 0.7 to 1.4 times their measured conductivities, but Cr₂O₃ at 3.4 times.", "The strongest bonds set the cubic forces' share, which says little of a loosely held atom.", "The carriers' medians are weighted by the heat that each mode carries, and that of the free path needn't be the product of the other two. These medians follow whichever modes still carry the heat, so more scattering can raise them.", "The carriers' speed along a direction is only its part that way, and the figures that name no direction are of the mean.", "Branches are counted from the lowest at each wavevector.", "The phonons' mesh has 810 wavevectors, and a listed mode's share of the heat is that of all its equivalent wavevectors together. The modes nearest Γ also stand for the longer waves that the mesh misses, so their shares, and those of the lowest frequencies, depend on the mesh. The four-phonon rates are sampled at random, so the lifetime and share of a mode that is scattered mostly that way can be far off.", "Tunnelling between branches is in the conductivity, and is left out of the shares of the heat and of the medians.", "An element's sites are numbered in the order in which the structure lists them.", "The heat capacity and the diffusivity too are the vibrations' alone.", "Wavevectors q are in the reciprocal axes of the conventional cell.", "The remaining notes are on the crystal's structure and ground state.", "r²SCAN can choose the wrong magnetic order, or give one to a crystal that really has none."], "caution": "Some of these results are doubtful; see the notes after them.", "structure": {"cell": {"a": 6.066, "b": 10.448, "c": 6.987, "beta": 106.52}, "sites": [["Na", "4g", 0, 0.1668, 0], ["Cr", "4h", 0, 0.3342, 0.5], ["Ti", "2c", 0, 0, 0.5], ["S", "4i", 0.2675, 0, 0.2967], ["S", "8j", 0.2343, 0.1683, 0.7006]], "relaxed_in": "r²SCAN", "starting_structure": "a calculated one from the Alexandria database"}, "values": {"conductivity_W_per_m_K": 1.7, "conductivity_by_axis_W_per_m_K": {"a": 2.3, "b": 2.0, "c": 0.86}, "principal_conductivities_W_per_m_K": [0.76, 2.0, 2.3], "isotopically_pure_conductivity_W_per_m_K": 1.7, "conductivity_in_100_nm_grains_W_per_m_K": 1.5, "conductivity_by_axis_within_one_100_nm_grain_W_per_m_K": {"a": 2.0, "b": 1.8, "c": 0.77}, "frequency_below_which_heat_is_carried_in_100_nm_grains_cm-1": {"50%": 76, "90%": 205}, "percent_of_heat_by_the_lowest_three_branches_in_100_nm_grains": 72, "lattice_thermal_diffusivity_mm2_per_s": 0.81, "isochoric_heat_capacity_MJ_per_m3_K": 2.09, "heat_carriers": {"median_free_path_nm": 6.9, "median_speed_km_per_s": 3.0, "median_lifetime_ps": 2.3, "percent_of_heat_capacity_that_carries_half_the_heat": 1.1}, "heat_carriers_along_the_best_direction": {"median_speed_km_per_s": 2.7, "median_lifetime_ps": 2.3, "percent_of_heat_capacity_that_carries_half_the_heat": 0.61}, "heat_carriers_along_the_worst_direction": {"median_speed_km_per_s": 1.6, "median_lifetime_ps": 2.6, "percent_of_heat_capacity_that_carries_half_the_heat": 0.53}, "frequency_below_which_heat_is_carried_cm-1": {"50%": 69, "90%": 182}, "percent_of_heat_by_frequency_cm-1": {"0 to 50": 32, "50 to 100": 42, "100 to 150": 13, "150 to 200": 5, "200 to 250": 1, "250 to 300": 3, "300 to 350": 4, "over 350": 1}, "percent_of_heat_by_branch": {"1": 20, "2": 23, "3": 33, "4": 2, "5": 2, "6": 2, "7 to 33": 18}, "modes_that_carry_the_most_heat": [{"branch": 3, "at": "q = (1/9, 0, 0)", "equivalent_wavevectors": 2, "frequency_cm-1": 39, "speed_km_per_s": 6.3, "lifetime_ps": 18, "percent_of_heat": 4.9}, {"branch": 3, "at": "q = (0, 1/5, 0)", "equivalent_wavevectors": 2, "frequency_cm-1": 40, "speed_km_per_s": 6.1, "lifetime_ps": 10, "percent_of_heat": 3.0}, {"branch": 3, "at": "q = (1/9, 1/5, −1/9)", "equivalent_wavevectors": 4, "frequency_cm-1": 56, "speed_km_per_s": 6.0, "lifetime_ps": 6.7, "percent_of_heat": 2.7}, {"branch": 2, "at": "q = (1/9, 0, −1/9)", "equivalent_wavevectors": 2, "frequency_cm-1": 23, "speed_km_per_s": 3.5, "lifetime_ps": 29, "percent_of_heat": 2.5}, {"branch": 3, "at": "q = (1/9, 1/5, 0)", "equivalent_wavevectors": 4, "frequency_cm-1": 58, "speed_km_per_s": 6.2, "lifetime_ps": 4.2, "percent_of_heat": 1.9}, {"branch": 2, "at": "q = (0, 1/5, 1/9)", "equivalent_wavevectors": 4, "frequency_cm-1": 28, "speed_km_per_s": 3.9, "lifetime_ps": 7.9, "percent_of_heat": 1.4}, {"branch": 2, "at": "q = (1/9, 1/5, 0)", "equivalent_wavevectors": 4, "frequency_cm-1": 34, "speed_km_per_s": 3.8, "lifetime_ps": 7.3, "percent_of_heat": 1.2}, {"branch": 3, "at": "q = (0, 1/5, 1/9)", "equivalent_wavevectors": 4, "frequency_cm-1": 45, "speed_km_per_s": 5.6, "lifetime_ps": 3.2, "percent_of_heat": 1.2}], "heat_capacity_weighted_anharmonic_linewidth_percent_of_frequency": 5.3, "cubic_forces_at_classical_thermal_displacements_percent_of_harmonic": 26, "four_phonon_percent_of_heat_carrying_phonons_scattering": 18, "tunnelling_percent_of_conductivity": 24}, "ground_state": {"method": "r²SCAN", "program": "dft", "energy_above_hull_meV_per_atom": 0, "magnetic_order": "antiferromagnetic"}, "notes_on_the_results": {"notes": ["The direction of the lowest principal value lies 2° from the normal to a and b.", "The conductivity would be 19% higher without four-phonon scattering, and unchanged in the relaxation-time approximation.", "Our own correction for the longest sound waves, which phono3py's mesh samples poorly, gives 9% of the conductivity.", "The grains' walls are taken to scatter every phonon. The conductivity in grains includes 0.41 W/(m K) of tunnelling, which was calculated again with the walls' scattering added to the modes' widths. The values by axis within one grain include tunnelling.", "Tunnelling isn't calculated again for the mean values without four-phonon scattering and with one isotope of each element, but is held at 0.41 W/(m K).", "By the fitted force constants, the lowest optical mode at Γ is 111 cm⁻¹, moving the atoms mostly along a, with 60% of its kinetic energy on Na, 29% on Ti and 11% on S; and the lowest mode of the waves that double the cell, at q = (0, 0, 1/2), is 42 cm⁻¹, moving the atoms mostly along a, with 49% of its kinetic energy on S (30% on S2 and 19% on S1), 27% on Cr and 24% on Ti. A mode can be low because its atoms are heavy, so these shares needn't show which atom is held most loosely.", "At 600 K its phonons are strongly damped. Heat then also shifts their frequencies, which is left out, and can change the value by a third or more.", "A separate calculation of its harmonic spectrum, by frozen waves, found no imaginary mode at its own wavevectors.", "The remaining notes are on the crystal's structure and ground state.", "Without a U, the gap in r²SCAN of a compound with moments on an open d shell can be several times too narrow."]}, "run_times": {"this_property": ["Drawing of randomly displaced supercells: 2 s on 4 vCPUs (AMD EPYC).", "r²SCAN single point, 68 runs (spin-polarised): from 15 s (88 atoms, 3 k-points) to 2.7 min (110 atoms, 2×2×2 k-mesh) on 16 vCPUs, summing to 56 min.", "PBEsol+U single point (22 atoms, 30 k-points, spin-polarised): 31 s on 4 vCPUs (Intel Xeon).", "PBEsol+U single point, 2 runs (22 atoms, spin-polarised): 10 s (96 k-points) and 14 s (90 k-points) on 16 vCPUs.", "PBEsol+U relaxation (22 atoms, 54 k-points, spin-polarised, 5 steps): 27 s on 16 vCPUs (Intel Xeon).", "PBEsol+U single point with band energies, 3 runs (22 atoms, 90 k-points, spin-polarised): from 24 s (bands at 15 k-points) to 51 s (bands at 105 k-points) on 16 vCPUs (Intel Xeon), summing to 1.7 min.", "PBEsol+U DFPT permittivity and Born charges with their ground state (22 atoms, 60 k-points, further k-points of its own for the field's response, spin-polarised): 7.7 min on 16 vCPUs (Intel Xeon).", "phono3py and FourPhonon, phonon Boltzmann transport with three-phonon scattering and randomly sampled four-phonon processes, after a fit of force constants to given forces (11 atoms, 810 three-phonon q-points): 8.7 min on 16 vCPUs (AMD EPYC).", "Together these used 20 vCPU-hours."]}}